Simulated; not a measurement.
{"formula": "NiSc7Br12", "space_group": "R-3", "property": "electric field gradients and quadrupole couplings", "method": {"name": "r²SCAN+rVV10", "program": "our DFT code", "known_error": "In our tests on 74 crystals, none a known magnet or with a U, 83 quadrupole couplings lay typically 10% from the measured ones, but small ones can be far off, and in four salts with nearly degenerate d orbitals Fe's Mössbauer splittings were mostly 1.6 to 3 times too large."}, "notes": ["The gradients are for atoms at rest. Vzz is the tensor's principal value of largest size. A coupling is the size of eQVzz/h, for the isotope's tabulated quadrupole moment Q (Stone, IAEA, INDC(NDS)-0833, 2021). A site's number counts its element's sites in the structure's order.", "The gradient at Ni is less sure than the known error says. In our repeats of gradients over 0.3 × 10²¹ V/m² that passed our other checks, our DFT code's and VASP's sizes differed by over a quarter at 17 of 48 sites of Ni and 12 of 44 of Ir, against 4% of all others.", "The gradients are those of the magnetic state, whose order, uneven filling of the orbitals or slight distortion can give a site a gradient or an asymmetry that the structure's symmetry forbids. Where it makes a site's atoms differ, the largest is given. An NQR line leaves out the hyperfine field of that order, which would split it.", "The remaining notes are on the crystal's structure and ground state.", "Without a U, the gap in r²SCAN+rVV10 of a compound with moments on an open d shell can be several times too narrow.", "r²SCAN+rVV10 can choose the wrong magnetic order, or give one to a crystal that really has none."], "caution": "Some of these results are doubtful; see the notes after them.", "structure": {"cell": {"a": 13.79, "c": 9.422}, "sites": [["Ni", "3a", 0, 0, 0], ["Sc", "3b", 0, 0, 0.5], ["Sc", "18f", 0.0451, 0.1616, 0.8521], ["Br", "18f", 0.0213, 0.5861, 0.6607], ["Br", "18f", 0.0518, 0.1815, 0.3364]], "relaxed_in": "r²SCAN+rVV10", "starting_structure": "a calculated one from the Materials Project"}, "values": {"sites": {"Ni": {"Vzz_1e21_V_per_m2": -0.72, "asymmetry": 0.0, "isotope": "61Ni", "quadrupole_coupling_size_MHz": 2.82, "highest_NQR_line_MHz": 1.41}, "Sc1": {"Vzz_1e21_V_per_m2": -3.93, "asymmetry": 0.0, "isotope": "45Sc", "quadrupole_coupling_size_MHz": 20.9, "highest_NQR_line_MHz": 4.48}, "Sc2": {"Vzz_1e21_V_per_m2": -3.52, "asymmetry": 0.45, "isotope": "45Sc", "quadrupole_coupling_size_MHz": 18.7, "highest_NQR_line_MHz": 3.93}, "Br1": {"Vzz_1e21_V_per_m2": -14.1, "asymmetry": 0.88, "Vzz_axis": "at 89° to its shortest bond (to Sc)", "isotope": "79Br", "quadrupole_coupling_size_MHz": 105, "highest_NQR_line_MHz": 59.0}, "Br2": {"Vzz_1e21_V_per_m2": 2.08, "asymmetry": 0.48, "Vzz_axis": "at 22° to its shortest bond (to Sc)", "isotope": "79Br", "quadrupole_coupling_size_MHz": 15.5, "highest_NQR_line_MHz": 8.05}}}, "ground_state": {"method": "r²SCAN+rVV10", "program": "our DFT code", "energy_above_hull_meV_per_atom": 0, "magnetic_order": "ferromagnetic", "kind_of_order_is_decided_in_this_method": false}, "notes_on_the_results": {"notes": ["By Löwdin's projections, Br1's p orbital along the axis of Vzz holds 1.90 electrons, and the two across it 1.79 each on average; Br2's p orbital along the axis of Vzz holds 1.79 electrons, and the two across it 1.81 each on average. These counts move charge from anions to cations, so they compare only between sites with like neighbours, and to about 0.03 electron. In our tests an imbalance of under 0.2 electron followed the gradient poorly.", "Where the asymmetry is near 1, Vzz's sign and axis say little.", "The remaining notes are on the crystal's structure and ground state.", "The magnetic order is undecided, since the lowest states are too close to rank with confidence. The spins lie 8.6 Å or more apart and hardly couple, so they would be paramagnetic at all but the lowest temperatures."]}, "run_times": {"this_property": ["Our DFT code, r²SCAN+rVV10 single point with electric field gradients (20 atoms, 128 k-points, spin-polarised): 47 s on 16 vCPUs (AMD EPYC).", "Our DFT code, r²SCAN+rVV10 single point (20 atoms, 128 k-points, spin-polarised): 63 s on 16 vCPUs (AMD EPYC).", "Together these used 29 vCPU-minutes."]}}